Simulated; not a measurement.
{"formula": "NaTa3O8", "space_group": "Ibam", "property": "point defect", "of": {"defect": "Mg on Na's site"}, "method": {"name": "r²SCAN supercell at one k-point, searched from several starting structures in PBEsol, corrected for its size, and set against HSE06's band edges", "program": "VASP 6.6.1, with our DFT code for the band edges and the permittivity, and pydefect 0.10.1 for the correction"}, "notes": ["Charges from +1 to −1 were calculated, in a supercell of 96 atoms whose images lie 10.1 Å apart. There, at one mean-value k-point, away from Γ, VASP relaxed eleven defect structures with PBEsol, and then, with r²SCAN, the best at each charge that the defect held. A relaxation stops, often at its first step in the second functional, once it is predicted to gain under 4 meV more in the first or 8 meV in the second, and that gain is counted. One that runs out of steps may have up to 50 meV left. The size correction (after Kumagai and Oba) uses a static permittivity of 22 to 74 by axis.", "Only the nearest neighbours are listed, so longer bonds may be left out. In such a compound of Ta, HSE06's gap may be too wide as well as too narrow, and the levels' depths err with it. The edges' error also passes into the formation energies of charged states, and of those with a shallow or localised carrier.", "The remaining notes are on the crystal's structure and ground state.", "A real form can lie above another if it is made at high pressure or temperature. DFT can also misrank two forms, as r²SCAN puts rutile above anatase, and hcp Co above bcc.", "In a wide-gap oxide of Ti, V, Nb, Ta, Mo or W, the gap in r²SCAN is typically 0 to 15% below the measured edge of absorption, by our tests."], "caution": "Some of these results are doubtful; see the notes after them.", "structure": {"cell": {"a": 7.244, "b": 10.411, "c": 7.024}, "sites": [["Na", "4a", 0, 0, 0.25], ["Ta", "4b", 0.5, 0, 0.25], ["Ta", "8j", 0.2395, 0.2628, 0], ["O", "8j", 0.0112, 0.8272, 0], ["O", "8j", 0.115, 0.4298, 0], ["O", "16k", 0.1947, 0.358, 0.2968]], "relaxed_in": "r²SCAN", "starting_structure": "a measured one from the Crystallography Open Database"}, "values": {"host_band_gap_eV": 4.23, "stable_charges": [1, 0], "transition_levels": [{"charges": "+1/0", "above_valence_band_eV": 4.22, "below_conduction_band_eV": 0.01, "kind": "shallow donor"}], "formation_energy_with_fermi_level_at_valence_band_top_eV": {"+1": -2.57, "0": 1.65}, "formation_energy_with_fermi_level_in_mid_gap_eV": -0.46, "growth_for_these_energies": {"favours_the_defect": "most", "chemical_potentials_from_elements_at_0_K_eV": {"Mg": -2.52, "Na": -1.78}, "in_equilibrium_with": ["the phases into which the crystal would decompose, in its place", "solid Ta₂O₅ (structure by analogy)", "solid Na₂Ta₄O₁₁ from the Materials Project", "solid MgTa₂O₆ from the Materials Project", "solid NaTa₄O₈ from the Materials Project"]}}, "ground_state": {"method": "r²SCAN", "program": "our DFT code", "energy_above_hull_meV_per_atom": 8, "magnetic_order": "none"}, "notes_on_the_results": {"notes": ["Aligned by the mean electrostatic potential, HSE06's valence-band top lies 0.71 eV below r²SCAN's, and its conduction-band bottom 0.33 eV above r²SCAN's, whose gap is 3.20 eV with the supercell's settings. These values leave out spin–orbit coupling, which hardly changes the ground state's gap. Unless it is said below, a deep level stays put while those edges move, so its depth changes by that edge's shift.", "The level (+1/0) is shallow: no deeper state of its electron was found by a search that began in PBEsol, and a hydrogen-like model with a calculated band mass of 1.1 free-electron masses binds it by roughly 0.011 eV.", "At a charge of +1, it has 5 O at 2.10 to 2.67 Å, where Na had 8 O at 2.52 to 2.68 Å (of which 3 O are now 2.83 to 3.20 Å away), and lies 0.6 Å off the site.", "These energies put the crystal 6 meV per atom above its competing phases of other formulas, which is within the functional's error, so it is taken as level with them, which narrows the chemical potentials' range or fixes them.", "At a charge of −1 the extra electrons spread widely from each of the search's usual starting structures that settled in PBEsol, whose conduction band lies too low. So four distorted starting structures were relaxed again at a k-point where that band lies 0.42 eV higher. None gave a settled structure with those electrons localised in the gap. A DX centre isn't ruled out.", "O₂ is taken as no richer than at 1000 K and 1 bar, and all else is at 0 K. With the Fermi level less than 2.57 eV above the valence-band top its energy is below zero, so it would form until it had pushed the Fermi level back.", "The remaining notes are on the crystal's structure and ground state.", "The crystal lies 8 meV per atom above another structure of this formula, one built by analogy with a form of LiTa₃O₈, in space group C2/c."], "on_the_method": {"known_error": "Twenty donors' levels were 0.15 eV from measured ones on average, but the seven deeper than 0.1 eV were 0.4 off and the worst 1.4; formation energies were 0.5 eV off for Schottky and Frenkel pairs, nearly all in halides, and a like calculation of neutral oxygen vacancies was 0.8 eV off."}}, "run_times": {"this_property": ["Our DFT code, r²SCAN single point (24 atoms, 48 k-points): 17 s on 4 vCPUs (Intel Xeon Platinum 8488C).", "Our DFT code, HSE06 single point with band energies (24 atoms, 3×3×3 k-mesh, bands at 3 k-points): 69 s on 16 vCPUs (Intel Xeon).", "Our DFT code, r²SCAN single point with band energies (24 atoms, 4×4×4 k-mesh, bands at 4 k-points): 18 s on 4 vCPUs (Intel Xeon).", "Our DFT code, r²SCAN DFPT Γ-point phonons, permittivity and Born charges with their ground state (24 atoms, 48 k-points, further k-points of its own for the field's response): 2.7 min on 4 vCPUs (Intel Xeon 6975P-C).", "pydefect, finite-size charge corrections, 14 runs: 2 to 3 s each on 4 vCPUs (AMD EPYC), summing to 34 s.", "Its runs, timed or not, include those on the perfect crystal, and any on an element, but not those behind its hull of competing phases."]}}